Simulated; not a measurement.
{"material": "amorphous Ta₀.₇Ga₀.₃O₂.₂ on GaN", "family": "amorphous insulators on GaN and silicon carbide", "design": {"channel": "GaN", "host": "Ta", "guest": "Ga", "share": 0.3, "nitrogen": 0}, "what": "one periodic stack of amorphous Ta₀.₇Ga₀.₃O₂.₂ and GaN(0001), with two interfaces", "formula": "Ga130Ta24H18N120O84", "method": "Quenched from the melt with the learned potential PET-MAD, and partly relaxed in r²SCAN with the channel's inner planes held. The barriers use this stack's line-up, HSE06 edges for the channel, and dielectric-dependent PBE0 edges for the vibrating glass. The channel is two mirrored halves, whose backs are capped with hydrogen and face each other across a gap.", "check_against_measurements": {"summary": "Barriers for holes were compared with 18 photoemission values from three groups, mostly of simple oxides on GaN. A change of insulator within one group's values was 0.63 eV off, against 1.03 eV for predicting no change, but among the metal oxides alone it was hardly better than predicting no change. Barriers for electrons failed the same check (1.6 eV off, no better than no change), and oxynitrides, the interface's own dipole and the other properties are unchecked.", "properties": {"barrier for holes": {"bar": "missed, with an error in a change of 0.63 eV, where 0.5 was allowed and predicting no change gives 1.03", "least_change_taken_as_resolved": "0.65 eV"}}, "failed": {"barrier for electrons": "an error in a change of 1.63 eV, against a bar of 0.50 and 1.60 for predicting no change"}}, "known_limit": "Against 12 measured cases on GaN and SiC, ten of this method's conduction edges were within about 0.8 eV, as often high as low. MgO's was about 3 eV too low, and that of an oxide of Al and Ti 1.5 eV too high. So a change in the barrier for electrons between insulators was no better than predicting none.", "caveats": ["By our own rule, a cell is partly crystallised if its cations' strongest Bragg peak is over half a perfect crystal's. Glassy ones have 0.15 to 0.4 of it, and some lie between.", "The hybrid's gaps of these glasses can miss those of real films by about 2 eV either way. Silica's is 9.9 eV against a measured 8.9 (Afanas'ev and Stesmans, 2000), and MgO's barriers on GaN are 2.3 eV for holes and 0.1 for electrons, against a measured 1.2 and 2.8 (Supardan and colleagues, 2019)."], "against_photoemission": "This very pair wasn't compared. In the check's Ta₂O₅ on GaN, the insulator's conduction edge over the channel's valence edge is 0.78 eV above one group's measured value, and the barrier for holes is 0.44 eV above one group's measured value. This design may miss by another amount.", "quench_ps": 14.1, "partly_crystallised": false, "strongest_bragg_peak_of_the_cations": 0.344, "barriers_ev": {"electrons": 1.578, "holes": 1.323}, "r2scan_gap_at_one_k_point_ev": 2.315, "largest_force_left_ev_angstrom": 0.039, "structure_from_learned_potential": {"lattice_angstrom": [[9.567, 5.524, 0.0], [-9.567, 5.524, 0.0], [0.0, 0.0, 46.433]], "sites_fractional": [["Ga", 0.9999, 0.506, 0.6034], ["Ga", 0.1754, 0.8384, 0.6043], ["Ga", 0.9999, 0.0077, 0.6017], ["Ga", 0.1738, 0.3368, 0.6059], ["Ga", 0.333, 0.6681, 0.6017], ["Ga", 0.3253, 0.1663, 0.6047], ["Ga", 0.5019, 0.5074, 0.6042], ["Ga", 0.6714, 0.8397, 0.6032], ["Ga", 0.5036, 0.0143, 0.6057], ["Ga", 0.6703, 0.3399, 0.6048], ["Ga", 0.8314, 0.6703, 0.6026], ["Ga", 0.8347, 0.1708, 0.6035], ["N", 0.1667, 0.6701, 0.5892], ["N", 0.3363, 0.0058, 0.5902], ["N", 0.1674, 0.1718, 0.5887], ["N", 0.3362, 0.5033, 0.5894], ["N", 0.5018, 0.8422, 0.5927], ["N", 0.4985, 0.3356, 0.593], ["N", 0.6665, 0.6714, 0.5891], ["N", 0.8322, 0.0054, 0.5889], ["N", 0.6692, 0.1738, 0.59], ["N", 0.8338, 0.5046, 0.5895], ["N", 0.0043, 0.8379, 0.5921], ["N", 0.005, 0.3389, 0.5923], ["Ga", 0.1663, 0.6671, 0.5478], ["Ga", 0.3341, 0.0009, 0.5484], ["Ga", 0.1675, 0.1681, 0.5478], ["Ga", 0.3334, 0.4994, 0.5481], ["Ga", 0.5006, 0.8353, 0.549], ["Ga", 0.4996, 0.3334, 0.5493], ["Ga", 0.6662, 0.6668, 0.5477], ["Ga", 0.8329, 0.0008, 0.5476], ["Ga", 0.6666, 0.1673, 0.5484], ["Ga", 0.8332, 0.4999, 0.548], ["Ga", 0.0011, 0.8339, 0.5487], ["Ga", 0.0015, 0.3341, 0.5491], ["N", 0.0, 0.5, 0.5345], ["N", 0.1667, 0.8333, 0.5345], ["N", 0.0, 0.0, 0.5345], ["N", 0.1667, 0.3333, 0.5345], ["N", 0.3333, 0.6667, 0.5345], ["N", 0.3333, 0.1667, 0.5345], ["N", 0.5, 0.5, 0.5345], ["N", 0.6667, 0.8333, 0.5345], ["N", 0.5, 0.0, 0.5345], ["N", 0.6667, 0.3333, 0.5345], ["N", 0.8333, 0.6667, 0.5345], ["N", 0.8333, 0.1667, 0.5345], ["Ga", 0.0, 0.5, 0.4924], ["Ga", 0.1667, 0.8333, 0.4924], ["Ga", 0.0, 0.0, 0.4924], ["Ga", 0.1667, 0.3333, 0.4924], ["Ga", 0.3333, 0.6667, 0.4924], ["Ga", 0.3333, 0.1667, 0.4924], ["Ga", 0.5, 0.5, 0.4924], ["Ga", 0.6667, 0.8333, 0.4924], ["Ga", 0.5, 0.0, 0.4924], ["Ga", 0.6667, 0.3333, 0.4924], ["Ga", 0.8333, 0.6667, 0.4924], ["Ga", 0.8333, 0.1667, 0.4924], ["N", 0.1667, 0.6667, 0.4786], ["N", 0.3333, 1.0, 0.4786], ["N", 0.1667, 0.1667, 0.4786], ["N", 0.3333, 0.5, 0.4786], ["N", 0.5, 0.8333, 0.4786], ["N", 0.5, 0.3333, 0.4786], ["N", 0.6667, 0.6667, 0.4786], ["N", 0.8333, 1.0, 0.4786], ["N", 0.6667, 0.1667, 0.4786], ["N", 0.8333, 0.5, 0.4786], ["N", 0.0, 0.8333, 0.4786], ["N", 1.0, 0.3333, 0.4786], ["Ga", 0.1667, 0.6667, 0.4365], ["Ga", 0.3333, 1.0, 0.4365], ["Ga", 0.1667, 0.1667, 0.4365], ["Ga", 0.3333, 0.5, 0.4365], ["Ga", 0.5, 0.8333, 0.4365], ["Ga", 0.5, 0.3333, 0.4365], ["Ga", 0.6667, 0.6667, 0.4365], ["Ga", 0.8333, 1.0, 0.4365], ["Ga", 0.6667, 0.1667, 0.4365], ["Ga", 0.8333, 0.5, 0.4365], ["Ga", 0.0, 0.8333, 0.4365], ["Ga", 1.0, 0.3333, 0.4365], ["N", 0.0, 0.5, 0.4227], ["N", 0.1667, 0.8333, 0.4227], ["N", 0.0, 0.0, 0.4227], ["N", 0.1667, 0.3333, 0.4227], ["N", 0.3333, 0.6667, 0.4227], ["N", 0.3333, 0.1667, 0.4227], ["N", 0.5, 0.5, 0.4227], ["N", 0.6667, 0.8333, 0.4227], ["N", 0.5, 0.0, 0.4227], ["N", 0.6667, 0.3333, 0.4227], ["N", 0.8333, 0.6667, 0.4227], ["N", 0.8333, 0.1667, 0.4227], ["Ga", 0.0, 0.5, 0.3805], ["Ga", 0.1667, 0.8333, 0.3805], ["Ga", 0.0, 0.0, 0.3805], ["Ga", 0.1667, 0.3333, 0.3805], ["Ga", 0.3333, 0.6667, 0.3805], ["Ga", 0.3333, 0.1667, 0.3805], ["Ga", 0.5, 0.5, 0.3805], ["Ga", 0.6667, 0.8333, 0.3805], ["Ga", 0.5, 0.0, 0.3805], ["Ga", 0.6667, 0.3333, 0.3805], ["Ga", 0.8333, 0.6667, 0.3805], ["Ga", 0.8333, 0.1667, 0.3805], ["N", 0.1667, 0.6667, 0.3667], ["N", 0.3333, 1.0, 0.3667], ["N", 0.1667, 0.1667, 0.3667], ["N", 0.3333, 0.5, 0.3667], ["N", 0.5, 0.8333, 0.3667], ["N", 0.5, 0.3333, 0.3667], ["N", 0.6667, 0.6667, 0.3667], ["N", 0.8333, 1.0, 0.3667], ["N", 0.6667, 0.1667, 0.3667], ["N", 0.8333, 0.5, 0.3667], ["N", 0.0, 0.8333, 0.3667], ["N", 1.0, 0.3333, 0.3667], ["H", 0.3333, 1.0, 0.3448], ["H", 0.1667, 0.1667, 0.3448], ["H", 0.3333, 0.5, 0.3448], ["H", 0.5, 0.8333, 0.3448], ["H", 0.6667, 0.6667, 0.3448], ["H", 0.6667, 0.1667, 0.3448], ["H", 0.8333, 0.5, 0.3448], ["H", 0.0, 0.8333, 0.3448], ["H", 1.0, 0.3333, 0.3448], ["Ga", 0.9985, 0.5011, 0.0009], ["Ga", 0.1624, 0.8333, 0.9993], ["Ga", 0.001, 0.0023, 0.0001], ["Ga", 0.1624, 0.3318, 0.0003], ["Ga", 0.3308, 0.672, 0.9974], ["Ga", 0.3309, 0.1709, 0.0001], ["Ga", 0.5006, 0.5047, 0.0018], ["Ga", 0.6662, 0.8336, 0.0009], ["Ga", 0.4977, 0.9972, 0.9994], ["Ga", 0.6615, 0.3332, 0.0006], ["Ga", 0.8326, 0.6718, 0.9992], ["Ga", 0.8331, 0.169, 0.0006], ["N", 0.1662, 0.6692, 0.0139], ["N", 0.3318, 0.0016, 0.0122], ["N", 0.1651, 0.1676, 0.015], ["N", 0.33, 0.5037, 0.0121], ["N", 0.4971, 0.8324, 0.0137], ["N", 0.4982, 0.3355, 0.0146], ["N", 0.6672, 0.6685, 0.0152], ["N", 0.8338, 0.0027, 0.0134], ["N", 0.6633, 0.1664, 0.0138], ["N", 0.8296, 0.5013, 0.0127], ["N", 0.9991, 0.8352, 0.0143], ["N", 0.9975, 0.3347, 0.0144], ["Ga", 0.1674, 0.6675, 0.0556], ["Ga", 0.333, 0.0001, 0.0551], ["Ga", 0.1664, 0.1665, 0.0562], ["Ga", 0.3326, 0.501, 0.0551], ["Ga", 0.4991, 0.8327, 0.0556], ["Ga", 0.4997, 0.3333, 0.0562], ["Ga", 0.6674, 0.667, 0.0563], ["Ga", 0.8338, 0.0002, 0.0557], ["Ga", 0.6661, 0.1664, 0.0557], ["Ga", 0.8328, 0.5006, 0.0554], ["Ga", 0.0001, 0.8335, 0.0557], ["Ga", 0.9998, 0.3335, 0.056], ["N", 0.0, 0.5, 0.0697], ["N", 0.1667, 0.8333, 0.0697], ["N", 0.0, 0.0, 0.0697], ["N", 0.1667, 0.3333, 0.0697], ["N", 0.3333, 0.6667, 0.0697], ["N", 0.3333, 0.1667, 0.0697], ["N", 0.5, 0.5, 0.0697], ["N", 0.6667, 0.8333, 0.0697], ["N", 0.5, 0.0, 0.0697], ["N", 0.6667, 0.3333, 0.0697], ["N", 0.8333, 0.6667, 0.0697], ["N", 0.8333, 0.1667, 0.0697], ["Ga", 0.0, 0.5, 0.1119], ["Ga", 0.1667, 0.8333, 0.1119], ["Ga", 0.0, 0.0, 0.1119], ["Ga", 0.1667, 0.3333, 0.1119], ["Ga", 0.3333, 0.6667, 0.1119], ["Ga", 0.3333, 0.1667, 0.1119], ["Ga", 0.5, 0.5, 0.1119], ["Ga", 0.6667, 0.8333, 0.1119], ["Ga", 0.5, 0.0, 0.1119], ["Ga", 0.6667, 0.3333, 0.1119], ["Ga", 0.8333, 0.6667, 0.1119], ["Ga", 0.8333, 0.1667, 0.1119], ["N", 0.1667, 0.6667, 0.1257], ["N", 0.3333, 1.0, 0.1257], ["N", 0.1667, 0.1667, 0.1257], ["N", 0.3333, 0.5, 0.1257], ["N", 0.5, 0.8333, 0.1257], ["N", 0.5, 0.3333, 0.1257], ["N", 0.6667, 0.6667, 0.1257], ["N", 0.8333, 1.0, 0.1257], ["N", 0.6667, 0.1667, 0.1257], ["N", 0.8333, 0.5, 0.1257], ["N", 0.0, 0.8333, 0.1257], ["N", 1.0, 0.3333, 0.1257], ["Ga", 0.1667, 0.6667, 0.1678], ["Ga", 0.3333, 1.0, 0.1678], ["Ga", 0.1667, 0.1667, 0.1678], ["Ga", 0.3333, 0.5, 0.1678], ["Ga", 0.5, 0.8333, 0.1678], ["Ga", 0.5, 0.3333, 0.1678], ["Ga", 0.6667, 0.6667, 0.1678], ["Ga", 0.8333, 1.0, 0.1678], ["Ga", 0.6667, 0.1667, 0.1678], ["Ga", 0.8333, 0.5, 0.1678], ["Ga", 0.0, 0.8333, 0.1678], ["Ga", 1.0, 0.3333, 0.1678], ["N", 0.0, 0.5, 0.1816], ["N", 0.1667, 0.8333, 0.1816], ["N", 0.0, 0.0, 0.1816], ["N", 0.1667, 0.3333, 0.1816], ["N", 0.3333, 0.6667, 0.1816], ["N", 0.3333, 0.1667, 0.1816], ["N", 0.5, 0.5, 0.1816], ["N", 0.6667, 0.8333, 0.1816], ["N", 0.5, 0.0, 0.1816], ["N", 0.6667, 0.3333, 0.1816], ["N", 0.8333, 0.6667, 0.1816], ["N", 0.8333, 0.1667, 0.1816], ["Ga", 0.0, 0.5, 0.2237], ["Ga", 0.1667, 0.8333, 0.2237], ["Ga", 0.0, 0.0, 0.2237], ["Ga", 0.1667, 0.3333, 0.2237], ["Ga", 0.3333, 0.6667, 0.2237], ["Ga", 0.3333, 0.1667, 0.2237], ["Ga", 0.5, 0.5, 0.2237], ["Ga", 0.6667, 0.8333, 0.2237], ["Ga", 0.5, 0.0, 0.2237], ["Ga", 0.6667, 0.3333, 0.2237], ["Ga", 0.8333, 0.6667, 0.2237], ["Ga", 0.8333, 0.1667, 0.2237], ["N", 0.1667, 0.6667, 0.2375], ["N", 0.3333, 1.0, 0.2375], ["N", 0.1667, 0.1667, 0.2375], ["N", 0.3333, 0.5, 0.2375], ["N", 0.5, 0.8333, 0.2375], ["N", 0.5, 0.3333, 0.2375], ["N", 0.6667, 0.6667, 0.2375], ["N", 0.8333, 1.0, 0.2375], ["N", 0.6667, 0.1667, 0.2375], ["N", 0.8333, 0.5, 0.2375], ["N", 0.0, 0.8333, 0.2375], ["N", 1.0, 0.3333, 0.2375], ["H", 0.3333, 1.0, 0.2595], ["H", 0.1667, 0.1667, 0.2595], ["H", 0.3333, 0.5, 0.2595], ["H", 0.5, 0.8333, 0.2595], ["H", 0.6667, 0.6667, 0.2595], ["H", 0.6667, 0.1667, 0.2595], ["H", 0.8333, 0.5, 0.2595], ["H", 0.0, 0.8333, 0.2595], ["H", 1.0, 0.3333, 0.2595], ["Ga", 0.9922, 0.475, 0.7581], ["O", 0.7739, 0.3744, 0.6926], ["O", 0.3236, 0.3297, 0.916], ["O", 0.4109, 0.1751, 0.6934], ["O", 0.9068, 0.1874, 0.8491], ["O", 0.599, 0.4264, 0.7977], ["Ta", 0.3967, 0.2981, 0.7191], ["Ga", 0.7984, 0.1486, 0.7345], ["Ta", 0.8657, 0.9011, 0.7271], ["O", 0.4684, 0.8862, 0.7932], ["O", 0.2702, 0.2615, 0.75], ["O", 0.8354, 0.8139, 0.9132], ["O", 0.592, 0.033, 0.6929], ["O", 0.7455, 0.2684, 0.804], ["O", 0.2897, 0.6199, 0.6401], ["O", 0.3335, 0.2124, 0.9615], ["Ta", 0.1391, 0.8102, 0.7214], ["O", 0.193, 0.7962, 0.8006], ["O", 0.9437, 0.9408, 0.6892], ["O", 0.5289, 0.5147, 0.9624], ["O", 0.7929, 0.647, 0.6417], ["O", 0.7061, 0.361, 0.6443], ["O", 0.9959, 0.0549, 0.6391], ["O", 0.1313, 0.2937, 0.9621], ["O", 0.0401, 0.1954, 0.9062], ["O", 0.1032, 0.5032, 0.9074], ["O", 0.9941, 0.5281, 0.7956], ["O", 0.0198, 0.6663, 0.6876], ["Ta", 0.483, 0.3587, 0.9353], ["O", 0.2193, 0.3284, 0.6435], ["O", 0.481, 0.2036, 0.9134], ["Ta", 0.3554, 0.9567, 0.7851], ["O", 0.0282, 0.007, 0.9605], ["O", 0.5664, 0.0061, 0.9086], ["O", 0.4985, 0.4848, 0.847], ["Ta", 0.6659, 0.1645, 0.941], ["Ta", 0.5539, 0.151, 0.884], ["O", 0.6911, 0.8306, 0.7036], ["Ta", 0.1094, 0.0789, 0.6699], ["O", 0.4742, 0.6941, 0.6812], ["Ta", 0.0025, 0.8448, 0.9327], ["O", 0.1372, 0.0093, 0.9138], ["O", 0.1641, 0.152, 0.8545], ["Ga", 0.0637, 0.328, 0.7045], ["O", 0.1782, 0.9527, 0.6882], ["Ga", 0.6338, 0.4408, 0.838], ["O", 0.2904, 0.9248, 0.7463], ["O", 0.2333, 0.8321, 0.6428], ["O", 0.2981, 0.4617, 0.7968], ["Ga", 0.3482, 0.025, 0.6658], ["O", 0.317, 0.7012, 0.9572], ["O", 0.8131, 0.312, 0.7506], ["Ga", 0.6048, 0.8521, 0.7756], ["Ga", 0.0731, 0.2428, 0.8684], ["Ga", 0.1793, 0.3339, 0.7701], ["O", 0.0164, 0.5164, 0.9618], ["Ta", 0.1788, 0.6615, 0.6657], ["O", 0.1669, 0.4935, 0.6845], ["Ta", 0.6669, 0.6942, 0.9338], ["O", 0.8136, 0.1764, 0.9609], ["O", 0.7489, 0.9965, 0.7983], ["O", 0.2629, 0.1009, 0.6422], ["O", 0.7351, 0.2534, 0.9053], ["O", 0.4113, 0.4432, 0.6971], ["Ga", 0.4603, 0.8289, 0.928], ["Ta", 0.6566, 0.3255, 0.7721], ["Ta", 0.5121, 0.8388, 0.7107], ["O", 0.5856, 0.6887, 0.8019], ["O", 0.5364, 0.7232, 0.9143], ["Ta", 0.4252, 0.5707, 0.8247], ["O", 0.7058, 0.839, 0.6423], ["O", 0.5141, 0.9918, 0.9593], ["O", 0.6281, 0.3011, 0.9601], ["O", 0.7917, 0.5394, 0.7624], ["O", 0.0799, 0.6436, 0.7399], ["Ta", 0.6495, 0.6968, 0.6684], ["O", 0.0039, 0.8508, 0.7356], ["O", 0.5092, 0.5477, 0.644], ["O", 0.621, 0.5129, 0.9144], ["O", 0.0266, 0.7063, 0.9133], ["O", 0.7407, 0.7793, 0.7588], ["O", 0.6437, 0.9807, 0.7424], ["O", 0.2981, 0.7496, 0.9034], ["O", 0.871, 0.2138, 0.6981], ["O", 0.9983, 0.5484, 0.643], ["O", 0.8381, 0.7077, 0.9603], ["Ta", 0.7562, 0.6496, 0.7866], ["O", 0.3785, 0.6812, 0.8477], ["Ta", 0.1492, 0.1817, 0.9344], ["O", 0.5054, 0.145, 0.7738], ["O", 0.7379, 0.6117, 0.692], ["Ta", 0.8329, 0.5371, 0.6703], ["O", 0.3029, 0.7928, 0.6966], ["O", 0.372, 0.0228, 0.8683], ["O", 0.135, 0.8117, 0.9597], ["O", 0.3032, 0.0616, 0.8125], ["O", 0.9216, 0.0758, 0.7407], ["Ga", 0.3297, 0.4866, 0.6653], ["Ta", 0.2114, 0.5978, 0.8737], ["O", 0.5149, 0.0792, 0.6447], ["Ta", 0.7023, 0.1978, 0.6703], ["O", 0.6127, 0.2881, 0.8556], ["Ta", 0.8503, 0.1775, 0.8112], ["O", 0.6562, 0.8128, 0.9625], ["O", 0.5626, 0.3534, 0.7387], ["O", 0.8053, 0.1737, 0.6428], ["O", 0.4634, 0.7407, 0.7441], ["O", 0.8025, 0.5955, 0.8277], ["O", 0.9415, 0.7749, 0.7933], ["O", 0.082, 0.6163, 0.852], ["O", 0.0952, 0.3946, 0.7425], ["Ta", 0.0189, 0.6791, 0.8185], ["O", 0.1974, 0.4285, 0.8608], ["Ta", 0.2203, 0.0233, 0.8487], ["Ta", 0.1346, 0.6449, 0.9352], ["O", 0.1468, 0.2208, 0.6966], ["O", 0.0705, 0.8485, 0.8459], ["O", 0.0155, 0.2505, 0.7912]]}, "structure_after_r2scan": {"lattice_angstrom": [[9.567, 5.524, 0.0], [-9.567, 5.524, 0.0], [0.0, 0.0, 46.433]], "sites_fractional": [["Ga", 0.9988, 0.5015, 0.6032], ["Ga", 0.1746, 0.8336, 0.6051], ["Ga", 0.9991, 0.0033, 0.6019], ["Ga", 0.1751, 0.3356, 0.6058], ["Ga", 0.3332, 0.6649, 0.6019], ["Ga", 0.3214, 0.1609, 0.6064], ["Ga", 0.5008, 0.5027, 0.6048], ["Ga", 0.6708, 0.8356, 0.6036], ["Ga", 0.5029, 0.0094, 0.6058], ["Ga", 0.6685, 0.335, 0.6052], ["Ga", 0.8313, 0.6662, 0.6034], ["Ga", 0.834, 0.1672, 0.6036], ["N", 0.1663, 0.6663, 0.5894], ["N", 0.3352, 0.0021, 0.5908], ["N", 0.1662, 0.1679, 0.5892], ["N", 0.3378, 0.5018, 0.5892], ["N", 0.5018, 0.8388, 0.5925], ["N", 0.4961, 0.3302, 0.5935], ["N", 0.6665, 0.6674, 0.5896], ["N", 0.8317, 0.0018, 0.5892], ["N", 0.6683, 0.1701, 0.5902], ["N", 0.8324, 0.5004, 0.5898], ["N", 0.0038, 0.8336, 0.5922], ["N", 0.0043, 0.3351, 0.5921], ["Ga", 0.1663, 0.6669, 0.5479], ["Ga", 0.3338, 0.0006, 0.5489], ["Ga", 0.1676, 0.1677, 0.5481], ["Ga", 0.3338, 0.4995, 0.548], ["Ga", 0.5006, 0.835, 0.549], ["Ga", 0.4989, 0.3324, 0.5497], ["Ga", 0.6662, 0.6663, 0.5481], ["Ga", 0.8329, 0.0004, 0.5477], ["Ga", 0.6665, 0.1671, 0.5485], ["Ga", 0.8329, 0.4997, 0.5482], ["Ga", 0.001, 0.8331, 0.5489], ["Ga", 0.0014, 0.3336, 0.5491], ["N", 0.0, 0.5, 0.5345], ["N", 0.1667, 0.8333, 0.5345], ["N", 0.0, 0.0, 0.5345], ["N", 0.1667, 0.3333, 0.5345], ["N", 0.3333, 0.6667, 0.5345], ["N", 0.3333, 0.1667, 0.5345], ["N", 0.5, 0.5, 0.5345], ["N", 0.6667, 0.8333, 0.5345], ["N", 0.5, 0.0, 0.5345], ["N", 0.6667, 0.3333, 0.5345], ["N", 0.8333, 0.6667, 0.5345], ["N", 0.8333, 0.1667, 0.5345], ["Ga", 0.0, 0.5, 0.4924], ["Ga", 0.1667, 0.8333, 0.4924], ["Ga", 0.0, 0.0, 0.4924], ["Ga", 0.1667, 0.3333, 0.4924], ["Ga", 0.3333, 0.6667, 0.4924], ["Ga", 0.3333, 0.1667, 0.4924], ["Ga", 0.5, 0.5, 0.4924], ["Ga", 0.6667, 0.8333, 0.4924], ["Ga", 0.5, 0.0, 0.4924], ["Ga", 0.6667, 0.3333, 0.4924], ["Ga", 0.8333, 0.6667, 0.4924], ["Ga", 0.8333, 0.1667, 0.4924], ["N", 0.1667, 0.6667, 0.4786], ["N", 0.3333, 1.0, 0.4786], ["N", 0.1667, 0.1667, 0.4786], ["N", 0.3333, 0.5, 0.4786], ["N", 0.5, 0.8333, 0.4786], ["N", 0.5, 0.3333, 0.4786], ["N", 0.6667, 0.6667, 0.4786], ["N", 0.8333, 1.0, 0.4786], ["N", 0.6667, 0.1667, 0.4786], ["N", 0.8333, 0.5, 0.4786], ["N", 0.0, 0.8333, 0.4786], ["N", 1.0, 0.3333, 0.4786], ["Ga", 0.1667, 0.6667, 0.4365], ["Ga", 0.3333, 1.0, 0.4365], ["Ga", 0.1667, 0.1667, 0.4365], ["Ga", 0.3333, 0.5, 0.4365], ["Ga", 0.5, 0.8333, 0.4365], ["Ga", 0.5, 0.3333, 0.4365], ["Ga", 0.6667, 0.6667, 0.4365], ["Ga", 0.8333, 1.0, 0.4365], ["Ga", 0.6667, 0.1667, 0.4365], ["Ga", 0.8333, 0.5, 0.4365], ["Ga", 0.0, 0.8333, 0.4365], ["Ga", 1.0, 0.3333, 0.4365], ["N", 0.0, 0.5, 0.4227], ["N", 0.1667, 0.8333, 0.4227], ["N", 0.0, 0.0, 0.4227], ["N", 0.1667, 0.3333, 0.4227], ["N", 0.3333, 0.6667, 0.4227], ["N", 0.3333, 0.1667, 0.4227], ["N", 0.5, 0.5, 0.4227], ["N", 0.6667, 0.8333, 0.4227], ["N", 0.5, 0.0, 0.4227], ["N", 0.6667, 0.3333, 0.4227], ["N", 0.8333, 0.6667, 0.4227], ["N", 0.8333, 0.1667, 0.4227], ["Ga", 0.0, 0.5, 0.3805], ["Ga", 0.1667, 0.8333, 0.3805], ["Ga", 0.0, 0.0, 0.3805], ["Ga", 0.1667, 0.3333, 0.3805], ["Ga", 0.3333, 0.6667, 0.3805], ["Ga", 0.3333, 0.1667, 0.3805], ["Ga", 0.5, 0.5, 0.3805], ["Ga", 0.6667, 0.8333, 0.3805], ["Ga", 0.5, 0.0, 0.3805], ["Ga", 0.6667, 0.3333, 0.3805], ["Ga", 0.8333, 0.6667, 0.3805], ["Ga", 0.8333, 0.1667, 0.3805], ["N", 0.1667, 0.6667, 0.3667], ["N", 0.3333, 1.0, 0.3667], ["N", 0.1667, 0.1667, 0.3667], ["N", 0.3333, 0.5, 0.3667], ["N", 0.5, 0.8333, 0.3667], ["N", 0.5, 0.3333, 0.3667], ["N", 0.6667, 0.6667, 0.3667], ["N", 0.8333, 1.0, 0.3667], ["N", 0.6667, 0.1667, 0.3667], ["N", 0.8333, 0.5, 0.3667], ["N", 0.0, 0.8333, 0.3667], ["N", 1.0, 0.3333, 0.3667], ["H", 0.3333, 1.0, 0.3448], ["H", 0.1667, 0.1667, 0.3448], ["H", 0.3333, 0.5, 0.3448], ["H", 0.5, 0.8333, 0.3448], ["H", 0.6667, 0.6667, 0.3448], ["H", 0.6667, 0.1667, 0.3448], ["H", 0.8333, 0.5, 0.3448], ["H", 0.0, 0.8333, 0.3448], ["H", 1.0, 0.3333, 0.3448], ["Ga", 0.0008, 0.4988, 0.0008], ["Ga", 0.1636, 0.8298, 0.9993], ["Ga", 0.0023, 0.9988, 0.9997], ["Ga", 0.1637, 0.329, 0.9998], ["Ga", 0.3322, 0.6693, 0.9983], ["Ga", 0.3318, 0.1673, 0.0006], ["Ga", 0.5016, 0.5005, 0.001], ["Ga", 0.6629, 0.8291, 0.9985], ["Ga", 0.4991, 0.9967, 0.0007], ["Ga", 0.6639, 0.3305, 0.0008], ["Ga", 0.8331, 0.6696, 0.9998], ["Ga", 0.8343, 0.1656, 0.0012], ["N", 0.1674, 0.6666, 0.0141], ["N", 0.3316, 0.9985, 0.0127], ["N", 0.1655, 0.1648, 0.0147], ["N", 0.3318, 0.5004, 0.0119], ["N", 0.4986, 0.8304, 0.0138], ["N", 0.4997, 0.3328, 0.0145], ["N", 0.6666, 0.6668, 0.0144], ["N", 0.8325, 0.9963, 0.0125], ["N", 0.6662, 0.1655, 0.0145], ["N", 0.8319, 0.4997, 0.0126], ["N", 0.0004, 0.8329, 0.0142], ["N", 0.9996, 0.332, 0.0142], ["Ga", 0.1675, 0.6673, 0.0558], ["Ga", 0.3328, 0.9996, 0.0554], ["Ga", 0.1663, 0.1663, 0.0561], ["Ga", 0.3329, 0.5005, 0.0551], ["Ga", 0.4998, 0.8324, 0.0556], ["Ga", 0.4999, 0.3332, 0.0562], ["Ga", 0.667, 0.6672, 0.0559], ["Ga", 0.8331, 0.9988, 0.0552], ["Ga", 0.6665, 0.1665, 0.0562], ["Ga", 0.8332, 0.5004, 0.0554], ["Ga", 0.0003, 0.8335, 0.0558], ["Ga", 0.0002, 0.3332, 0.056], ["N", 0.0, 0.5, 0.0697], ["N", 0.1667, 0.8333, 0.0697], ["N", 0.0, 0.0, 0.0697], ["N", 0.1667, 0.3333, 0.0697], ["N", 0.3333, 0.6667, 0.0697], ["N", 0.3333, 0.1667, 0.0697], ["N", 0.5, 0.5, 0.0697], ["N", 0.6667, 0.8333, 0.0697], ["N", 0.5, 0.0, 0.0697], ["N", 0.6667, 0.3333, 0.0697], ["N", 0.8333, 0.6667, 0.0697], ["N", 0.8333, 0.1667, 0.0697], ["Ga", 0.0, 0.5, 0.1119], ["Ga", 0.1667, 0.8333, 0.1119], ["Ga", 0.0, 0.0, 0.1119], ["Ga", 0.1667, 0.3333, 0.1119], ["Ga", 0.3333, 0.6667, 0.1119], ["Ga", 0.3333, 0.1667, 0.1119], ["Ga", 0.5, 0.5, 0.1119], ["Ga", 0.6667, 0.8333, 0.1119], ["Ga", 0.5, 0.0, 0.1119], ["Ga", 0.6667, 0.3333, 0.1119], ["Ga", 0.8333, 0.6667, 0.1119], ["Ga", 0.8333, 0.1667, 0.1119], ["N", 0.1667, 0.6667, 0.1257], ["N", 0.3333, 1.0, 0.1257], ["N", 0.1667, 0.1667, 0.1257], ["N", 0.3333, 0.5, 0.1257], ["N", 0.5, 0.8333, 0.1257], ["N", 0.5, 0.3333, 0.1257], ["N", 0.6667, 0.6667, 0.1257], ["N", 0.8333, 1.0, 0.1257], ["N", 0.6667, 0.1667, 0.1257], ["N", 0.8333, 0.5, 0.1257], ["N", 0.0, 0.8333, 0.1257], ["N", 1.0, 0.3333, 0.1257], ["Ga", 0.1667, 0.6667, 0.1678], ["Ga", 0.3333, 1.0, 0.1678], ["Ga", 0.1667, 0.1667, 0.1678], ["Ga", 0.3333, 0.5, 0.1678], ["Ga", 0.5, 0.8333, 0.1678], ["Ga", 0.5, 0.3333, 0.1678], ["Ga", 0.6667, 0.6667, 0.1678], ["Ga", 0.8333, 1.0, 0.1678], ["Ga", 0.6667, 0.1667, 0.1678], ["Ga", 0.8333, 0.5, 0.1678], ["Ga", 0.0, 0.8333, 0.1678], ["Ga", 1.0, 0.3333, 0.1678], ["N", 0.0, 0.5, 0.1816], ["N", 0.1667, 0.8333, 0.1816], ["N", 0.0, 0.0, 0.1816], ["N", 0.1667, 0.3333, 0.1816], ["N", 0.3333, 0.6667, 0.1816], ["N", 0.3333, 0.1667, 0.1816], ["N", 0.5, 0.5, 0.1816], ["N", 0.6667, 0.8333, 0.1816], ["N", 0.5, 0.0, 0.1816], ["N", 0.6667, 0.3333, 0.1816], ["N", 0.8333, 0.6667, 0.1816], ["N", 0.8333, 0.1667, 0.1816], ["Ga", 0.0, 0.5, 0.2237], ["Ga", 0.1667, 0.8333, 0.2237], ["Ga", 0.0, 0.0, 0.2237], ["Ga", 0.1667, 0.3333, 0.2237], ["Ga", 0.3333, 0.6667, 0.2237], ["Ga", 0.3333, 0.1667, 0.2237], ["Ga", 0.5, 0.5, 0.2237], ["Ga", 0.6667, 0.8333, 0.2237], ["Ga", 0.5, 0.0, 0.2237], ["Ga", 0.6667, 0.3333, 0.2237], ["Ga", 0.8333, 0.6667, 0.2237], ["Ga", 0.8333, 0.1667, 0.2237], ["N", 0.1667, 0.6667, 0.2375], ["N", 0.3333, 1.0, 0.2375], ["N", 0.1667, 0.1667, 0.2375], ["N", 0.3333, 0.5, 0.2375], ["N", 0.5, 0.8333, 0.2375], ["N", 0.5, 0.3333, 0.2375], ["N", 0.6667, 0.6667, 0.2375], ["N", 0.8333, 1.0, 0.2375], ["N", 0.6667, 0.1667, 0.2375], ["N", 0.8333, 0.5, 0.2375], ["N", 0.0, 0.8333, 0.2375], ["N", 1.0, 0.3333, 0.2375], ["H", 0.3333, 1.0, 0.2595], ["H", 0.1667, 0.1667, 0.2595], ["H", 0.3333, 0.5, 0.2595], ["H", 0.5, 0.8333, 0.2595], ["H", 0.6667, 0.6667, 0.2595], ["H", 0.6667, 0.1667, 0.2595], ["H", 0.8333, 0.5, 0.2595], ["H", 0.0, 0.8333, 0.2595], ["H", 1.0, 0.3333, 0.2595], ["Ga", 0.9857, 0.445, 0.7589], ["O", 0.772, 0.3552, 0.693], ["O", 0.3323, 0.3099, 0.9148], ["O", 0.415, 0.1508, 0.694], ["O", 0.9123, 0.1698, 0.8488], ["O", 0.593, 0.3925, 0.7994], ["Ta", 0.3922, 0.2702, 0.7195], ["Ga", 0.7883, 0.1179, 0.7335], ["Ta", 0.8541, 0.8653, 0.729], ["O", 0.462, 0.8557, 0.7948], ["O", 0.2612, 0.2294, 0.7496], ["O", 0.8369, 0.7965, 0.9125], ["O", 0.5943, 0.013, 0.6941], ["O", 0.7398, 0.237, 0.8044], ["O", 0.2947, 0.6177, 0.6403], ["O", 0.3374, 0.1992, 0.9615], ["Ta", 0.1346, 0.7829, 0.7229], ["O", 0.182, 0.7668, 0.8002], ["O", 0.9227, 0.8938, 0.6889], ["O", 0.532, 0.4993, 0.9616], ["O", 0.7989, 0.6415, 0.6428], ["O", 0.7021, 0.3488, 0.6448], ["O", 0.9907, 0.0345, 0.64], ["O", 0.1436, 0.2905, 0.9613], ["O", 0.0487, 0.1875, 0.9057], ["O", 0.1085, 0.489, 0.9074], ["O", 0.988, 0.4981, 0.7965], ["O", 0.0165, 0.6461, 0.6886], ["Ta", 0.4893, 0.3391, 0.9355], ["O", 0.2302, 0.3316, 0.6422], ["O", 0.4897, 0.181, 0.9152], ["Ta", 0.3504, 0.9275, 0.7867], ["O", 0.0326, 0.9998, 0.96], ["O", 0.5717, 0.98, 0.9113], ["O", 0.4929, 0.4476, 0.8488], ["Ta", 0.6688, 0.1523, 0.9418], ["Ta", 0.5508, 0.1153, 0.8854], ["O", 0.683, 0.8064, 0.7052], ["Ta", 0.0898, 0.0385, 0.6717], ["O", 0.4729, 0.6706, 0.6822], ["Ta", 0.0065, 0.8347, 0.9326], ["O", 0.1386, 0.9964, 0.9129], ["O", 0.1629, 0.1279, 0.854], ["Ga", 0.0606, 0.3067, 0.704], ["O", 0.174, 0.9292, 0.6902], ["Ga", 0.6281, 0.4042, 0.8396], ["O", 0.2863, 0.8967, 0.7474], ["O", 0.2264, 0.8185, 0.6438], ["O", 0.2889, 0.425, 0.798], ["Ga", 0.3412, 0.0058, 0.6659], ["O", 0.3222, 0.6928, 0.9579], ["O", 0.8065, 0.2822, 0.7508], ["Ga", 0.5977, 0.821, 0.7773], ["Ga", 0.0802, 0.2262, 0.8674], ["Ga", 0.1733, 0.3044, 0.7701], ["O", 0.025, 0.5095, 0.9619], ["Ta", 0.1752, 0.6418, 0.6659], ["O", 0.1642, 0.474, 0.6842], ["Ta", 0.6686, 0.6713, 0.9322], ["O", 0.8187, 0.1682, 0.9615], ["O", 0.7412, 0.9629, 0.8006], ["O", 0.2536, 0.0828, 0.6435], ["O", 0.7359, 0.2261, 0.9049], ["O", 0.4022, 0.4137, 0.698], ["Ga", 0.4776, 0.8048, 0.9313], ["Ta", 0.6511, 0.2948, 0.7728], ["Ta", 0.5043, 0.8138, 0.7121], ["O", 0.5738, 0.6461, 0.8037], ["O", 0.5348, 0.6908, 0.9122], ["Ta", 0.4117, 0.5289, 0.8274], ["O", 0.701, 0.8295, 0.6426], ["O", 0.5172, 0.9919, 0.9613], ["O", 0.6361, 0.296, 0.9604], ["O", 0.7822, 0.5085, 0.7638], ["O", 0.0717, 0.6152, 0.7411], ["Ta", 0.658, 0.6886, 0.6685], ["O", 0.9993, 0.8249, 0.7369], ["O", 0.5163, 0.5373, 0.6449], ["O", 0.6307, 0.4946, 0.9144], ["O", 0.0321, 0.6962, 0.9134], ["O", 0.7317, 0.7498, 0.7606], ["O", 0.6339, 0.9533, 0.744], ["O", 0.3081, 0.731, 0.9041], ["O", 0.868, 0.1929, 0.6981], ["O", 0.9967, 0.5331, 0.6431], ["O", 0.8353, 0.705, 0.9608], ["Ta", 0.7436, 0.6141, 0.789], ["O", 0.3878, 0.6621, 0.8483], ["Ta", 0.156, 0.1733, 0.9341], ["O", 0.4976, 0.1153, 0.7741], ["O", 0.7336, 0.5903, 0.6929], ["Ta", 0.8297, 0.5193, 0.6711], ["O", 0.2988, 0.7677, 0.6977], ["O", 0.3623, 0.99, 0.8728], ["O", 0.1354, 0.8022, 0.9599], ["O", 0.3063, 0.028, 0.8162], ["O", 0.9101, 0.0421, 0.7403], ["Ga", 0.3376, 0.4768, 0.6664], ["Ta", 0.2232, 0.5829, 0.8744], ["O", 0.5116, 0.0622, 0.6455], ["Ta", 0.6962, 0.1786, 0.6708], ["O", 0.6018, 0.2467, 0.8561], ["Ta", 0.8455, 0.1471, 0.8115], ["O", 0.6302, 0.7958, 0.9595], ["O", 0.5556, 0.3276, 0.7399], ["O", 0.8015, 0.1616, 0.6429], ["O", 0.4577, 0.7126, 0.7451], ["O", 0.7972, 0.5595, 0.8295], ["O", 0.9289, 0.7408, 0.7952], ["O", 0.0919, 0.5968, 0.8523], ["O", 0.0926, 0.3696, 0.7424], ["Ta", 0.0134, 0.6493, 0.8197], ["O", 0.2129, 0.4122, 0.8601], ["Ta", 0.2159, 0.9947, 0.8517], ["Ta", 0.142, 0.6346, 0.9345], ["O", 0.1323, 0.1887, 0.6958], ["O", 0.0675, 0.821, 0.8467], ["O", 0.005, 0.2179, 0.7898]]}, "definitions": "The barrier for holes is the channel's valence edge less the insulator's, and that for electrons is the insulator's conduction edge less the channel's. By our own rule, the glass's valence edge passes over one filled level for every 20 anions, which in oxides usually puts it 0.2 to 0.7 eV under the highest, and with nitrogen can put it further. Its conduction edge passes over up to as many empty levels that are spread over fewer than ten atoms.", "run_times": ["r²SCAN and HSE06 on the channel's crystal (4 atoms): 11 s on 16 vCPUs (Intel Xeon).", "melt, quench and vibrations of the glass with PET-MAD, 6 runs (96 atoms): 1,334 to 1,470 s each on 4 vCPUs (AMD EPYC).", "r²SCAN relaxation of the glass in the DFT code, 6 runs (96 atoms): 262 to 1,346 s each on 16 vCPUs (Intel Xeon).", "levels of the glass in the DFT code, once with HSE06 and twice with dielectric-dependent PBE0, 6 runs (96 atoms): 199 to 404 s each on 16 vCPUs (AMD EPYC).", "melt and quench of the insulator on the channel with PET-MAD, 10 runs (286 atoms): 1,028 to 1,871 s each on 16 vCPUs (AMD EPYC, Intel Xeon).", "r²SCAN relaxation of the stack in the DFT code, 10 runs (376 atoms): 336 to 898 s each on 16 vCPUs (AMD EPYC, Intel Xeon)."]}